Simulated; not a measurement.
{"formula": "LiCrGe2O6", "space_group": "C2/c", "property": "lattice thermal conductivity", "of": {"temperature_K": 300}, "method": {"name": "harmonic phonons by finite displacements in r²SCAN+U", "program": "Our DFT code for the forces and phonopy 4.13 for the interpolation, with our own scripts for the force constants and sums", "known_error": "In our tests of r²SCAN, 11 of 136 crystals with a measured structure had an imaginary mode, and in 7 crystals whose lowest mode was at 20i to 73i cm⁻¹, VASP's lay within 9 cm⁻¹ of it."}, "notes": ["Wavevectors q are in the reciprocal axes of the conventional cell.", "The remaining notes are on the crystal's structure and ground state.", "A real form can lie above another if it is made at high pressure or temperature. DFT can also misrank two forms, as r²SCAN puts rutile above anatase, and hcp Co above bcc.", "In our tests on oxides, the gap in r²SCAN with a U missed measured ones by 0.5 eV on average, and was about as often too wide as too narrow.", "r²SCAN+U can choose the wrong magnetic order, or give one to a crystal that really has none."], "caution": "Some of these results are doubtful; see the notes after them.", "values": {"conductivity_W_per_m_K": null}, "structure": {"cell": {"a": 10.106, "b": 8.607, "c": 5.497, "beta": 111.09}, "sites": [["Li", "4e", 0, 0.2251, 0.25], ["Cr", "4e", 0, 0.5859, 0.25], ["Ge", "8f", 0.2092, 0.0953, 0.7497], ["O", "8f", 0.1039, 0.4094, 0.1415], ["O", "8f", 0.138, 0.0282, 0.4248], ["O", "8f", 0.1414, 0.2802, 0.7077]], "relaxed_in": "r²SCAN+U (U = 1 eV on Cr)", "starting_structure": "a calculated one from the Materials Project"}, "ground_state": {"method": "r²SCAN+U", "program": "our DFT code", "energy_above_hull_meV_per_atom": 43, "magnetic_order": "ferromagnetic", "kind_of_order_is_decided_in_this_method": false}, "notes_on_the_results": {"notes": ["No conductivity was calculated, since the Boltzmann equation needs every phonon to be real.", "There are imaginary modes at 5 of the 6 wavevectors that were calculated. The lowest calculated mode is 95i cm⁻¹ at the zone-boundary point q = (1, 0, 0). It has 66% of its kinetic energy on O, 20% on Li and 13% on Ge. Li moves furthest. So the crystal would distort at 0 K, unless zero-point motion prevents it. Heat can make such a structure stable, which harmonic phonons can't show.", "The remaining notes are on the crystal's structure and ground state.", "Another structure of this formula, a measured one (COD 2016855) in space group P2_1/c, lies 14 meV per atom below the crystal.", "The magnetic order is undecided, since the lowest states are too close to rank with confidence.", "The gap depends on the order: in r²SCAN+U and on the same k-points, another state, with opposed spins and no net moment, has a gap that is 0.12 eV wider."]}, "run_times": {"this_property": ["Our DFT code, r²SCAN+U single point, 141 runs (spin-polarised): from 11 s (20 atoms, 96 k-points) to 75 s (40 atoms, 48 k-points) on 16 vCPUs, summing to 97 min.", "Our DFT code, PBEsol+U single point (20 atoms, 45 k-points, spin-polarised): 15 s on 4 vCPUs (AMD EPYC).", "Our DFT code, PBEsol+U single point (20 atoms, 175 k-points, spin-polarised): 14 s on 16 vCPUs (AMD EPYC).", "Our DFT code, PBEsol+U relaxation (20 atoms, 45 k-points, spin-polarised, 7 steps): 12 s on 16 vCPUs (AMD EPYC).", "Our DFT code, PBEsol+U single point with band energies, 3 runs (20 atoms, 175 k-points, spin-polarised): from 12 s (bands at 17 k-points) to 20 s (bands at 81 k-points) on 16 vCPUs (AMD EPYC), summing to 46 s.", "Our DFT code, PBEsol+U DFPT permittivity and Born charges with their ground state (20 atoms, 75 k-points, further k-points of its own for the field's response, spin-polarised): 59 s on 16 vCPUs (AMD EPYC).", "phonopy, phonon spectrum and thermal properties from given force constants (20 atoms): 7 s on 4 vCPUs (AMD EPYC).", "phonopy, phonon density of states from given force constants (20 atoms): 3 s on 4 vCPUs (AMD EPYC).", "Together these used 26 vCPU-hours."]}}